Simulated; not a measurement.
{"formula": "MoNi9Ga2", "space_group": "P4/mmm", "property": "electric field gradients and quadrupole couplings", "method": {"name": "r²SCAN", "program": "our DFT code", "known_error": "In our tests on 74 crystals, 83 quadrupole couplings of various elements lay typically 10% from the measured ones, and within 25% four times in five, though small ones can be far off."}, "notes": ["The gradients are for atoms at rest. Vzz is the tensor's principal value of largest size. A coupling is the size of eQVzz/h, for the isotope's tabulated quadrupole moment Q (Stone, IAEA, INDC(NDS)-0833, 2021). A site's number counts its element's sites in the structure's order.", "The gradient at Ni1, Ni2, Ni3 and Ni4 is less sure than the known error says. In our repeats of gradients over 0.3 × 10²¹ V/m² that passed our other checks, our DFT code's and VASP's sizes differed by over a quarter at 17 of 48 sites of Ni and 12 of 44 of Ir, against 4% of all others."], "caution": "Some of these results are doubtful; see the notes after them.", "values": {"sites": {"Mo": {"Vzz_1e21_V_per_m2": 4.11, "asymmetry": 0.0, "isotope": "95Mo", "quadrupole_coupling_size_MHz": 2.19, "highest_NQR_line_MHz": 0.656}, "Ni1": {"Vzz_1e21_V_per_m2": -3.32, "asymmetry": 0.0, "isotope": "61Ni", "quadrupole_coupling_size_MHz": 13.0, "highest_NQR_line_MHz": 6.51}, "Ni2": {"Vzz_1e21_V_per_m2": -3.22, "asymmetry": 0.11, "isotope": "61Ni", "quadrupole_coupling_size_MHz": 12.6, "highest_NQR_line_MHz": 6.32}, "Ni3": {"Vzz_1e21_V_per_m2": -3.35, "asymmetry": 0.0, "isotope": "61Ni", "quadrupole_coupling_size_MHz": 13.1, "highest_NQR_line_MHz": 6.57}, "Ni4": {"Vzz_1e21_V_per_m2": -3.86, "asymmetry": 0.26, "isotope": "61Ni", "quadrupole_coupling_size_MHz": 15.1, "highest_NQR_line_MHz": 7.65}, "Ga": {"Vzz_1e21_V_per_m2": 0.6, "asymmetry": 0.0, "Vzz_axis": "along c", "isotope": "69Ga", "quadrupole_coupling_size_MHz": 2.48, "highest_NQR_line_MHz": 1.24}}}, "structure": {"cell": {"a": 3.563, "c": 10.598}, "sites": [["Mo", "1a", 0, 0, 0], ["Ni", "1c", 0.5, 0.5, 0], ["Ni", "2e", 0, 0.5, 0.5], ["Ni", "2h", 0.5, 0.5, 0.3339], ["Ni", "4i", 0, 0.5, 0.1665], ["Ga", "2g", 0, 0, 0.3387]], "relaxed_in": "r²SCAN", "starting_structure": "a calculated one from the Alexandria database"}, "ground_state": {"method": "r²SCAN", "program": "our DFT code", "energy_above_hull_meV_per_atom": 0, "magnetic_order": "none"}, "notes_on_the_results": {"notes": ["By Löwdin's projections, Ga's p orbital along the axis of Vzz holds 0.89 electrons, and the two across it 0.88 each on average. These counts move charge from anions to cations, so they compare only between sites with like neighbours, and to about 0.03 electron. In our tests an imbalance of under 0.2 electron followed the gradient poorly.", "At Mo, Ni1, Ni2, Ni3 and Ni4, a coarser mesh of k-points may change the gradient by up to a quarter, or by 0.04 × 10²¹ V/m² where it is small."]}, "run_times": {"this_property": ["Our DFT code, r²SCAN single point with electric field gradients (12 atoms, 1,296 k-points): 19 s on 16 vCPUs (AMD EPYC).", "Our DFT code, r²SCAN single point with electric field gradients (12 atoms, 726 k-points): 37 s on 4 vCPUs (AMD EPYC).", "Our DFT code, r²SCAN single point (12 atoms, 726 k-points): 55 s on 4 vCPUs (AMD EPYC).", "Together these used 11 vCPU-minutes."]}}